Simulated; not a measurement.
{"formula": "Sr10Mg5W2Mo3O30", "space_group": "C2/m", "property": "spin–orbit splittings at the band edges", "method": {"name": "r²SCAN with spin–orbit coupling", "program": "dft", "known_error": "In our tests on 11 semiconductors with no atom heavier than tellurium, r²SCAN's split-off energies were typically 5% under the measured ones (in Carrier and Wei, arXiv:cond-mat/0403409), while its gaps are usually too narrow, and its spin splittings have had only one test against measurement (Sakano et al., arXiv:1205.3005)."}, "notes": ["The bands, and so the gap, were made self-consistent with spin–orbit coupling, with no atom moved.", "The crystal has an inversion, which with time reversal keeps every level twofold, so no band's spins are split.", "The remaining notes are on the crystal's structure and ground state.", "The gap in r²SCAN is typically 20 to 30% too narrow, by our tests."], "structure": {"cell": {"a": 7.868, "b": 7.964, "c": 20.058, "beta": 101.31}, "sites": [["Sr", "4g", 0, 0.2498, 0], ["Sr", "8j", 0.1004, 0.25, 0.2008], ["Sr", "8j", 0.2001, 0.2501, 0.4002], ["Mg", "2c", 0, 0, 0.5], ["Mg", "4i", 0.2001, 0, 0.8999], ["Mg", "4i", 0.4, 0, 0.3002], ["W", "4i", 0.3001, 0, 0.1002], ["Mo", "2d", 0, 0.5, 0.5], ["Mo", "4i", 0.0998, 0, 0.6998], ["O", "4h", 0, 0.259, 0.5], ["O", "4i", 0.052, 0, 0.0859], ["O", "4i", 0.087, 0, 0.6035], ["O", "4i", 0.1128, 0, 0.796], ["O", "4i", 0.1479, 0, 0.3143], ["O", "4i", 0.2523, 0, 0.486], ["O", "4i", 0.2875, 0, 0.0037], ["O", "4i", 0.3127, 0, 0.1967], ["O", "4i", 0.3476, 0, 0.7137], ["O", "4i", 0.4518, 0, 0.8855], ["O", "4i", 0.4871, 0, 0.4038], ["O", "8j", 0.0999, 0.241, 0.6997], ["O", "8j", 0.1999, 0.2589, 0.8998]], "relaxed_in": "r²SCAN", "starting_structure": "a calculated one from the Materials Project"}, "values": {"r²SCAN_gap_without_the_coupling_eV": 2.59, "r²SCAN_gap_with_the_coupling_eV": 2.59, "valence_top_at": "Γ", "conduction_bottom_at": "Γ", "valence_spin_splitting_meV": 0, "valence_spin_splitting_coefficient_α_eV_Å": 0, "conduction_spin_splitting_meV": 0, "conduction_spin_splitting_coefficient_α_eV_Å": 0}, "ground_state": {"method": "r²SCAN", "program": "dft", "energy_above_hull_meV_per_atom": 0, "magnetic_order": "none"}, "notes_on_the_results": {"notes": ["Without the coupling, neither edge is a threefold level that lies clear of the other bands, so no split-off energy is given.", "The remaining notes are on the crystal's structure and ground state.", "The crystal's relaxation began in space group P-1 with 50 atoms in the primitive cell, and ended within 0.03 Å of the higher symmetry of space group C2/m."]}, "run_times": {"this_property": ["r²SCAN+SOC single point with band energies (50 atoms, 16 k-points, with a search for the band edges over many further k-points): 56 s on 16 vCPUs (AMD EPYC)."]}}